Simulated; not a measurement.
{"formula": "Er2O2Se", "space_group": "P-3m1", "property": "lattice thermal conductivity", "of": {"temperature_K": 300}, "method": {"name": "the phonons' Boltzmann equation with three-phonon, four-phonon and isotope scattering, and wave-like tunnelling between branches, on forces from r²SCAN", "program": "Our DFT code, phono3py 4.13 and FourPhonon 1.3, with our own scripts for the force constants", "known_error": "In our test of r²SCAN near 300 K on 44 crystals that are bonded in three dimensions, it lay typically 13% above single crystals' measured values and 50% above polycrystals', and one in ten was off by a factor of 2."}, "notes": ["The crystal is taken as perfectly ordered, and any mixing of its elements on one kind of site, as in a solid solution, would usually lower the conductivity, and greatly if their masses differ widely.", "The conductivity is a mean over directions, for the perfect lattice as it is at 0 K, whether or not that survives to this temperature.", "The force constants were fitted to the forces in 114 randomly displaced supercells, with Born charges found by perturbation theory in our DFT code with r²SCAN.", "The strongest bonds set the cubic forces' share, which says little of a loosely held atom.", "The carriers' medians are weighted by the heat that each mode carries, and that of the free path needn't be the product of the other two. These medians follow whichever modes still carry the heat, so more scattering can raise them.", "Branches are counted from the lowest at each wavevector.", "The phonons' mesh has 2,601 wavevectors, and a listed mode's share of the heat is that of all its equivalent wavevectors together. The modes nearest Γ also stand for the longer waves that the mesh misses, so their shares, and those of the lowest frequencies, depend on the mesh.", "Tunnelling between branches is in the conductivity, and is left out of the shares of the heat and of the medians.", "The grains' walls are taken to scatter every phonon. The values by axis within one grain have the bulk crystal's tunnelling.", "The 4f levels of Er, which scatter phonons and hold heat in a real crystal, are left out.", "Wavevectors q are in the reciprocal axes of the conventional cell.", "Our tests of these vibrations against measurement had no crystal with a partly filled 4f shell in the core.", "The remaining notes are on the crystal's structure and ground state.", "Er is calculated as trivalent, with its 4f electrons held in the core, so their moment and levels are left out. Its PAW file is pslibrary's, regenerated with an added f projector that was set by agreement with VASP.", "The gap in r²SCAN is usually too narrow, but the 4f levels that are left out, above all Pr's and Tb's, can really lie inside a wide gap, and make the real one narrower still."], "values": {"conductivity_W_per_m_K": 15, "conductivity_by_axis_W_per_m_K": {"a": 18, "b": 18, "c": 11}, "isotopically_pure_conductivity_W_per_m_K": 16, "conductivity_in_100_nm_grains_W_per_m_K": 9.7, "conductivity_by_axis_within_one_100_nm_grain_W_per_m_K": {"a": 11, "b": 11, "c": 6.2}, "frequency_below_which_heat_is_carried_in_100_nm_grains_cm-1": {"50%": 97, "90%": 156}, "percent_of_heat_by_the_lowest_three_branches_in_100_nm_grains": 68, "lattice_thermal_diffusivity_mm2_per_s": 7.2, "isochoric_heat_capacity_MJ_per_m3_K": 2.14, "heat_carriers": {"median_free_path_nm": 43, "median_speed_km_per_s": 2.3, "median_lifetime_ps": 20, "percent_of_heat_capacity_that_carries_half_the_heat": 4.1}, "frequency_below_which_heat_is_carried_cm-1": {"50%": 84, "90%": 140}, "percent_of_heat_by_frequency_cm-1": {"0 to 20": 2, "20 to 40": 15, "40 to 60": 15, "60 to 80": 15, "80 to 100": 18, "100 to 120": 17, "120 to 140": 8, "140 to 160": 5, "160 to 180": 2, "over 180": 3}, "percent_of_heat_by_branch": {"1": 24, "2": 26, "3": 26, "4": 10, "5": 5, "6": 2, "7 to 15": 6}, "modes_that_carry_the_most_heat": [{"branch": 3, "at": "q = (1/17, 0, 0)", "equivalent_wavevectors": 6, "frequency_cm-1": 29, "speed_km_per_s": 4.9, "lifetime_ps": 120, "percent_of_heat": 3.9}, {"branch": 3, "at": "q = (1/17, 0, 1/9)", "equivalent_wavevectors": 6, "frequency_cm-1": 41, "speed_km_per_s": 4.9, "lifetime_ps": 58, "percent_of_heat": 1.6}, {"branch": 1, "at": "q = (1/17, 0, 0)", "equivalent_wavevectors": 6, "frequency_cm-1": 16, "speed_km_per_s": 2.6, "lifetime_ps": 160, "percent_of_heat": 1.5}, {"branch": 1, "at": "q = (0, 1/17, 1/9)", "equivalent_wavevectors": 6, "frequency_cm-1": 23, "speed_km_per_s": 2.8, "lifetime_ps": 160, "percent_of_heat": 1.5}, {"branch": 3, "at": "q = (0, 0, 1/9)", "equivalent_wavevectors": 2, "frequency_cm-1": 27, "speed_km_per_s": 4.9, "lifetime_ps": 130, "percent_of_heat": 1.5}, {"branch": 2, "at": "q = (0, 1/17, 1/9)", "equivalent_wavevectors": 6, "frequency_cm-1": 23, "speed_km_per_s": 2.8, "lifetime_ps": 140, "percent_of_heat": 1.3}, {"branch": 2, "at": "q = (1/17, 0, 1/9)", "equivalent_wavevectors": 6, "frequency_cm-1": 24, "speed_km_per_s": 2.9, "lifetime_ps": 110, "percent_of_heat": 1.1}, {"branch": 1, "at": "q = (0, 2/17, 1/9)", "equivalent_wavevectors": 6, "frequency_cm-1": 35, "speed_km_per_s": 2.4, "lifetime_ps": 190, "percent_of_heat": 1.0}], "heat_capacity_weighted_anharmonic_linewidth_percent_of_frequency": 0.98, "cubic_forces_at_classical_thermal_displacements_percent_of_harmonic": 14, "four_phonon_percent_of_heat_carrying_phonons_scattering": 6, "tunnelling_percent_of_conductivity": 1}, "structure": {"cell": {"a": 3.779, "c": 6.724}, "sites": [["Er", "2d", "1/3", "2/3", 0.2918], ["O", "2d", "1/3", "2/3", 0.6253], ["Se", "1a", 0, 0, 0]], "relaxed_in": "r²SCAN", "starting_structure": "a measured one from the Crystallography Open Database"}, "ground_state": {"method": "r²SCAN", "program": "our DFT code", "energy_above_hull_meV_per_atom": 0, "magnetic_order_without_4f_moments": "none"}, "notes_on_the_results": {"notes": ["The conductivity would be 7% higher without four-phonon scattering, and 3% lower in the relaxation-time approximation.", "Our own correction for the longest sound waves, which phono3py's mesh samples poorly, gives 6% of the conductivity.", "By the fitted force constants, the lowest optical mode at Γ is 106 cm⁻¹, moving the atoms mostly perpendicular to c, with 98% of its kinetic energy on Er; and the lowest mode of the waves that double the cell, at A, is 61 cm⁻¹, moving the atoms mostly perpendicular to c, with 93% of its kinetic energy on Er.", "A separate calculation of its harmonic spectrum, by frozen waves, found no imaginary mode at its own wavevectors.", "The remaining notes are on the crystal's structure and ground state.", "An estimate puts this formula's other structure higher. It rests on a stored DFT result in VASP's r²SCAN, shifted by a fit to the scale of our DFT code's r²SCAN. Only the shift depends on a structure that a learned potential relaxed."]}, "run_times": {"this_property": ["Drawing of randomly displaced supercells: 1 s on 4 vCPUs (AMD EPYC).", "Our DFT code, r²SCAN single point, 118 runs: from 7 s (20 atoms, 2×2×2 k-mesh) to 34 s (30 atoms, 18 k-points) on 4 vCPUs (AMD EPYC), summing to 28 min.", "Our DFT code, r²SCAN DFPT permittivity and Born charges with their ground state (5 atoms, 196 k-points, 256-point k-mesh for the field's response in a reduced basis, 864-point k-mesh for the sum of the electric susceptibility): 84 s on 4 vCPUs (AMD EPYC).", "phono3py and FourPhonon, phonon Boltzmann transport with three-phonon scattering and randomly sampled four-phonon processes, after a fit of force constants to given forces (5 atoms, 2,601 three-phonon q-points): 2.5 min on 16 vCPUs (Intel Xeon).", "Together these used 2.6 vCPU-hours."]}}